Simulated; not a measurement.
{"formula": "Li4CrAsO6", "space_group": "C2", "property": "electric field gradients and quadrupole couplings", "method": {"name": "r²SCAN+U (U = 1 eV on Cr)", "program": "dft", "known_error": "In our tests on 74 crystals, none a known magnet or with a U, 83 quadrupole couplings lay typically 10% from the measured ones, but small ones can be far off, and in four salts with nearly degenerate d orbitals Fe's Mössbauer splittings were mostly 1.6 to 3 times too large."}, "notes": ["The gradients are for atoms at rest. Vzz is the tensor's principal value of largest size. A coupling is the size of eQVzz/h, for the isotope's tabulated quadrupole moment Q (Stone, IAEA, INDC(NDS)-0833, 2021). A site's number counts its element's sites in the structure's order.", "The gradients are those of the magnetic state, whose order, uneven filling of the orbitals or slight distortion can give a site a gradient or an asymmetry that the structure's symmetry forbids. Where it makes a site's atoms differ, the largest is given. An NQR line leaves out the hyperfine field of that order, which would split it.", "The remaining notes are on the crystal's structure and ground state.", "In our tests on oxides, the gap in r²SCAN with a U missed measured ones by 0.5 eV on average, and was about as often too wide as too narrow.", "r²SCAN+U can choose the wrong magnetic order, or give one to a crystal that really has none."], "caution": "Some of these results are doubtful; see the notes after them.", "values": {"sites": {"Li1": {"Vzz_1e21_V_per_m2": 0.164, "asymmetry": 0.26, "isotope": "7Li", "quadrupole_coupling_size_MHz": 0.159, "highest_NQR_line_MHz": 0.08}, "Li2": {"Vzz_1e21_V_per_m2": 0.029, "asymmetry": 0.82, "isotope": "7Li", "quadrupole_coupling_size_MHz": 0.028, "highest_NQR_line_MHz": 0.015}, "Li3": {"Vzz_1e21_V_per_m2": -0.128, "asymmetry": 0.07, "isotope": "7Li", "quadrupole_coupling_size_MHz": 0.124, "highest_NQR_line_MHz": 0.062}, "Li4": {"Vzz_1e21_V_per_m2": 0.016, "asymmetry": 0.14, "isotope": "7Li", "quadrupole_coupling_size_MHz": 0.016, "highest_NQR_line_MHz": 0.008}, "Cr": {"Vzz_1e21_V_per_m2": 1.25, "asymmetry": 0.2, "isotope": "53Cr", "quadrupole_coupling_size_MHz": 4.55, "highest_NQR_line_MHz": 2.29}, "As": {"Vzz_1e21_V_per_m2": -1.23, "asymmetry": 0.55, "Vzz_axis": "at 17° to its shortest bond (to O)", "isotope": "75As", "quadrupole_coupling_size_MHz": 9.24, "highest_NQR_line_MHz": 4.84}, "O1": {"Vzz_1e21_V_per_m2": 8.84, "asymmetry": 0.65, "isotope": "17O", "quadrupole_coupling_size_MHz": 5.47, "highest_NQR_line_MHz": 1.53}, "O2": {"Vzz_1e21_V_per_m2": 9.12, "asymmetry": 0.61, "isotope": "17O", "quadrupole_coupling_size_MHz": 5.64, "highest_NQR_line_MHz": 1.59}, "O3": {"Vzz_1e21_V_per_m2": 8.88, "asymmetry": 0.64, "isotope": "17O", "quadrupole_coupling_size_MHz": 5.49, "highest_NQR_line_MHz": 1.54}}}, "structure": {"cell": {"a": 4.981, "b": 8.62, "c": 5.02, "beta": 109.59}, "sites": [["Li", "2a", 0, 0, 0], ["Li", "2a", 0, 0.3242, 0], ["Li", "2a", 0, 0.6531, 0], ["Li", "2b", 0, 0.1606, 0.5], ["Cr", "2b", 0, 0.8272, 0.5], ["As", "2b", 0, 0.4931, 0.5], ["O", "4c", 0.2168, 0.6502, 0.7254], ["O", "4c", 0.2311, 0.4868, 0.2803], ["O", "4c", 0.2388, 0.3447, 0.7242]], "relaxed_in": "r²SCAN+U (U = 1 eV on Cr)", "starting_structure": "a calculated one from the Open Quantum Materials Database"}, "ground_state": {"method": "r²SCAN+U", "program": "dft", "energy_above_hull_meV_per_atom": 59, "magnetic_order": "antiferromagnetic"}, "notes_on_the_results": {"notes": ["By Löwdin's projections, As's p orbital along the axis of Vzz holds 0.69 electrons, and the two across it 0.69 each on average. These counts move charge from anions to cations, so they compare only between sites with like neighbours, and to about 0.03 electron. In our tests an imbalance of under 0.2 electron followed the gradient poorly.", "Where the asymmetry is near 1, Vzz's sign and axis say little."]}, "run_times": {"this_property": ["r²SCAN+U single point with electric field gradients (24 atoms, 256 k-points, spin-polarised): 42 s on 16 vCPUs (Intel Xeon).", "r²SCAN+U single point (24 atoms, 256 k-points, spin-polarised): 48 s on 16 vCPUs (Intel Xeon).", "Together these used 24 vCPU-minutes."]}}